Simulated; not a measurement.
{"film": "amorphous HfO₂", "guest": "Sn", "method": "Plane-wave PAW DFT in our DFT code, at Γ, in fixed periodic cells with one added atom of the guest. Many starts were proposed by a learned potential, and r²SCAN found every structure here, with a cutoff of 330 eV, coarse grids and a held total spin. Energies are single points at those structures, with a free spin and the program's search for lower electronic states, in r²SCAN, r²SCAN+rVV10 and PBEsol at 570 eV, and in HSE06 and DD-PBE0 at 510 eV. (The cutoffs are smooth, and the program's warnings quote their upper ends, 10% higher.) Another method may prefer another site, spin or path than r²SCAN's. DD-PBE0 is PBE0 with 1/ε∞ of exact exchange, here 0.23. A full shell with a wide gap was tested for a magnetic state only in r²SCAN. There is no spin–orbit coupling, and no thermal or zero-point term. A cell's highest filled and lowest empty Kohn–Sham levels are given where they lie at the guest, shifted for its images, which can put them outside the gap.", "cells": "The film is modelled by 6 periodic cells, with no surface, which were chosen from 12 for a low energy and a wide gap. First the learned potential PET-MAD-S 1.6 quenched them from the melt at a median rate of about 70 K/ps, with springs to keep hot anions from pairing. r²SCAN, in an earlier build of our DFT code, then aged each by keeping whichever of over 100 local disturbances lowered it, and r²SCAN+rVV10 relaxed it to zero stress. This record uses 4 of them.", "check_against_measurements": "We found no measured energy of solution or charge level to check these against. Ten ions' bonds in silica, two silicate glasses and As₂Se₃ were a mean of 3.7% from those in X-ray absorption, and mostly too long, which missed our mark of 3%. The measured ions have compensating charges nearby, which these lack, and six are in a glass of another composition.", "known_errors": "Cells scatter by a median 0.14 eV, and in 10 trials another seed's first search moved the stablest energy by a mean of 0.15 eV (each about 6% of a typical one), and at worst by 0.65 eV. In cells four times as large, 9 energies at charge +1 moved by a mean of 0.02 eV (about 1%), 16 at +2 by 0.10 eV (2%), and 10 at higher charges by 0.25 eV (5%), and at worst by 0.53 eV. About a tenth of charged sites have a potential that is centred away from the guest, and can be further off. VASP's r²SCAN, at the same structures, differed from 21 energies of solution by a mean of 0.04 eV (1.5%). A search twice as hard found a site over 0.1 eV lower for 16 of 81 charges, and ended that much higher for 3. Real films have rarer and deeper sites, and other defects, than a few small cells do, and their density may differ.", "film_alone": {"atoms_in_a_cell": {"Hf": 36, "O": 72}, "density_g_per_cm3": 9.71, "r²SCAN_permittivity_at_Γ_as_a_median_of_three_cells": {"static": 19.0, "optical": 4.43}, "gap_at_Γ_eV": {"r²SCAN": 4.46, "r²SCAN+rVV10": 4.43, "PBEsol": 3.91, "HSE06": 5.57, "DD-PBE0": 6.14}}, "definitions": "An energy of solution is that of moving one atom from its own crystal (white (β) Sn, relaxed in each semilocal method on a dense mesh), or from the vacuum, to the lowest site found in a cell. Any electrons go to or from the middle of that method's gap. A real contact sets another Fermi level, and each eV higher adds the charge × 1 eV, so a negative energy needn't mean that the metal dissolves. A charge is the whole cell's, and needn't be the guest's oxidation state. Its images are corrected by Kumagai and Oba's scheme. Charges from 0 to +4 were tried. A learned potential relaxed over 100 starts in a cell, in its voids and its bonds, and at each charge r²SCAN relaxed the lowest few and some others. In cell 1 r²SCAN also started from low sites found there for Mo, Ru and Rh. In cell 3 r²SCAN also started from low sites found there for Ag, Zr and Mo. In cell 4 r²SCAN also started from low sites found there for In, Nb and Pb. The guest replaces no atom, so a slow reaction with the film could end lower. A charge has values only if r²SCAN leaves no loose electron, hole or spin in the film in at least half of the cells, though the film's own bonds may take up or give a pair of electrons. A level under 0 or over the gap lies in a band. Two of the film's atoms count as bonded up to 0.33 Å over their covalent radii's sum, unless both are Si, Ge, B or P and they share two or more N, O or C neighbours. A bond is listed as broken or made only if their distance also changes by over 0.5 Å, and a metal's contacts with metals, Si or Ge aren't listed.", "stablest_charge_at_mid-gap": {"r²SCAN": "+2", "r²SCAN+rVV10": "+2", "PBEsol": "+2", "HSE06": "+2", "DD-PBE0": "+2"}, "its_mean_energy_of_solution_eV": {"from_its_crystal": {"r²SCAN": 0.53, "r²SCAN+rVV10": 0.21, "PBEsol": 0.33}, "from_the_free_atom": {"r²SCAN": -2.59, "r²SCAN+rVV10": -3.18, "PBEsol": -3.23, "HSE06": -2.62, "DD-PBE0": -2.62}}, "references'_moments_μB": {"the_free_atom": 2.0}, "mean_charge_levels_over_the_valence_edge_eV": {"r²SCAN": {"+4/+2": 1.52, "+2/0": 3.19}, "r²SCAN+rVV10": {"+4/+2": 1.51, "+2/0": 3.16}, "PBEsol": {"+4/+2": 1.18, "+2/0": 2.84}, "HSE06": {"+4/+2": 2.29, "+2/0": 3.94}, "DD-PBE0": {"+4/+2": 2.55, "+2/0": 4.21}}, "methods_agree_on": {"the_stablest_charge": true, "the_sign_from_its_crystal": true, "the_sign_from_the_free_atom": true}, "by_charge": {"0": {"mean_from_its_crystal_eV": {"r²SCAN": 2.45, "r²SCAN+rVV10": 2.11, "PBEsol": 2.1}, "mean_from_the_free_atom_eV": {"r²SCAN": -0.68, "r²SCAN+rVV10": -1.28, "PBEsol": -1.47, "HSE06": -0.32, "DD-PBE0": -0.35}, "r²SCAN_lowest_sites": {"cell 1": {"from_its_crystal_eV": 3.41, "film's_bonds_changed": {"broken": {"Hf–O": 1}}, "neighbours_Å": "O 2.15, O 2.29, O 2.62, Hf 2.73, Hf 2.84", "guest's_Bader_charge_e": 0.57, "cell's_moment_μB": 0, "highest_filled_level": {"over_the_film's_valence_edge_eV": 2.76, "share_on_the_guest": 0.34}}, "cell 2": {"from_its_crystal_eV": 1.5, "film's_bonds_changed": {"broken": {"Hf–O": 24}, "made": {"Hf–O": 31}}, "neighbours_Å": "O 2.04, O 2.39, Hf 2.81, Hf 3.33", "guest's_Bader_charge_e": 0.46, "cell's_moment_μB": 0, "atoms_within_3.6_Å_of_the_guest_xyz": "O -1.81 0.87 -0.37; O -0.15 -2.31 -0.60; O -0.49 -0.92 -2.61; Hf 2.45 -0.06 1.38; O 1.80 -2.08 1.01; O 0.03 1.90 -2.28; O -2.21 -1.86 0.70; O 1.37 1.61 2.16; Hf -0.24 -2.63 1.54; O -1.76 1.47 2.41; Hf 1.94 2.27 -1.47; Hf -3.19 -0.73 -0.72; Hf -0.05 0.46 3.40; O 3.16 1.53 0.10; O 2.60 -1.67 -1.85"}, "cell 3": {"from_its_crystal_eV": 2.22, "film's_bonds_changed": "none", "neighbours_Å": "O 2.23, O 2.25, Hf 3.08", "guest's_Bader_charge_e": 0.47, "cell's_moment_μB": 0, "highest_filled_level": {"over_the_film's_valence_edge_eV": 2.89, "share_on_the_guest": 0.38}, "atoms_within_3.6_Å_of_the_guest_xyz": "O -1.42 -1.45 0.91; O -0.96 1.00 1.78; O 0.83 2.61 0.07; O 1.11 -2.60 0.18; O 0.84 0.48 -2.81; Hf -2.18 0.93 -1.96; O 1.66 0.93 2.47; O -1.93 -1.10 -2.27; Hf 1.24 2.20 -2.01; Hf 0.33 -2.42 2.16; Hf 2.59 1.77 0.96; O 2.86 1.35 -0.98; Hf -0.80 2.98 1.35; Hf -2.50 -0.33 2.34; O -2.25 2.61 -0.16; O -3.40 -0.01 -0.61; Hf -2.78 -2.02 -0.53; O -0.80 2.47 -2.37; O -0.67 -1.10 3.28"}, "cell 4": {"from_its_crystal_eV": 2.68, "film's_bonds_changed": {"broken": {"Hf–O": 15}, "made": {"Hf–O": 18}}, "neighbours_Å": "O 2.20, O 2.51, Hf 3.16, Hf 3.27", "guest's_Bader_charge_e": 0.5, "cell's_moment_μB": 0, "highest_filled_level": {"over_the_film's_valence_edge_eV": 3.16, "share_on_the_guest": 0.37}, "atoms_within_3.6_Å_of_the_guest_xyz": "O -1.88 -1.12 0.28; O 0.12 1.01 2.29; O 0.06 -0.39 -2.63; O 2.62 -0.59 -0.80; O 0.49 -2.72 -0.94; O -0.26 3.11 0.13; Hf 2.21 -2.22 0.35; Hf 0.15 2.61 -1.96; O 2.09 1.95 -1.61; Hf -1.39 -3.02 -0.13; O -0.05 -1.42 3.08; O 2.67 -0.97 1.98"}}}, "+1": {"mean_from_its_crystal_eV": {"r²SCAN": 1.57, "r²SCAN+rVV10": 1.22, "PBEsol": 1.34}, "mean_from_the_free_atom_eV": {"r²SCAN": -1.56, "r²SCAN+rVV10": -2.17, "PBEsol": -2.23, "HSE06": -1.36, "DD-PBE0": -1.38}, "r²SCAN_lowest_sites": {"cell 1": {"from_its_crystal_eV": 2.73, "charge_correction_in_that_eV": 0.08, "film's_bonds_changed": {"broken": {"Hf–O": 1}}, "neighbours_Å": "O 2.13, O 2.23, O 2.58, O 2.62, Hf 2.86", "guest's_Bader_charge_e": 0.98, "cell's_moment_μB": 1.0, "guest's_Hirshfeld_moment_μB": 0.34, "highest_filled_level": {"over_the_film's_valence_edge_eV": 1.97, "share_on_the_guest": 0.32}, "lowest_empty_level": {"over_the_film's_valence_edge_eV": 3.21, "share_on_the_guest": 0.32}, "atoms_within_3.6_Å_of_the_guest_xyz": "O 1.07 -1.79 -0.43; O -1.21 -1.86 0.23; O 1.63 1.71 1.02; O -2.43 0.70 -0.65; O -1.38 1.12 2.01; Hf 1.05 -1.88 1.82; O -0.46 2.81 -0.07; Hf -1.22 1.86 -1.79; O 0.77 1.99 -2.35; O 2.87 -1.02 0.96; O 0.42 -0.36 3.26; Hf 0.12 2.47 2.19; O 1.55 -1.02 -2.85; O -1.51 -0.04 -3.06; Hf -2.70 -1.32 -1.64; O 3.33 0.35 -1.02; Hf -0.28 -3.41 -0.81; O -1.00 -2.37 -2.42; Hf 1.57 3.08 -0.76; Hf 2.87 -1.60 -1.35"}, "cell 2": {"from_its_crystal_eV": 0.96, "charge_correction_in_that_eV": 0.04, "film's_bonds_changed": {"broken": {"Hf–O": 25}, "made": {"Hf–O": 30}}, "neighbours_Å": "O 2.06, O 2.19, O 2.32, O 2.61, Hf 2.99", "guest's_Bader_charge_e": 1.02, "cell's_moment_μB": 1.0, "guest's_Hirshfeld_moment_μB": 0.24, "atoms_within_3.6_Å_of_the_guest_xyz": "O -1.86 0.88 0.10; O -0.43 -0.58 -2.07; O -0.31 -2.29 -0.18; O 0.01 2.02 -1.66; O 1.65 -2.00 1.46; Hf 2.35 -0.03 1.85; O -2.27 -1.83 1.25; Hf 1.95 2.39 -1.00; Hf -0.36 -2.59 1.99; O 2.53 -1.61 -1.39; Hf -3.26 -0.70 -0.20; O 1.28 1.61 2.66; Hf 1.40 -0.91 -2.99; O 2.11 0.92 -2.55; Hf -1.96 2.29 -1.79; O 3.07 1.58 0.59"}, "cell 3": {"from_its_crystal_eV": 1.28, "charge_correction_in_that_eV": 0.1, "film's_bonds_changed": "none", "neighbours_Å": "O 2.15, O 2.27, Hf 3.14", "guest's_Bader_charge_e": 0.95, "cell's_moment_μB": 1.0, "guest's_Hirshfeld_moment_μB": 0.4, "highest_filled_level": {"over_the_film's_valence_edge_eV": 2.41, "share_on_the_guest": 0.38}, "lowest_empty_level": {"over_the_film's_valence_edge_eV": 3.66, "share_on_the_guest": 0.35}, "atoms_within_3.6_Å_of_the_guest_xyz": "O -1.39 -1.37 0.91; O -0.92 1.05 1.78; O 1.12 -2.46 0.27; O 0.89 2.66 0.13; O 1.62 0.75 2.29; O 0.91 0.56 -2.73; O -1.75 -0.99 -2.15; Hf -2.21 1.05 -1.97; Hf 1.31 2.27 -1.94; Hf 0.37 -2.43 2.27; O 2.92 1.45 -0.86; Hf -0.75 3.04 1.39; O -3.37 0.05 -0.61; Hf -2.76 -1.97 -0.50; Hf -2.47 -0.27 2.37; O -2.19 2.66 -0.14; Hf 2.69 1.90 1.08; O -0.75 2.51 -2.31; O -0.63 -1.07 3.30"}, "cell 4": {"charge_correction_in_that_eV": 0.07, "film's_bonds_changed": {"broken": {"Hf–O": 15}, "made": {"Hf–O": 18}}, "neighbours_Å": "O 2.14, O 2.25, Hf 3.14", "guest's_Bader_charge_e": 0.92, "cell's_moment_μB": 1.0, "guest's_Hirshfeld_moment_μB": 0.44, "highest_filled_level": {"over_the_film's_valence_edge_eV": 2.86, "share_on_the_guest": 0.42}, "lowest_empty_level": {"over_the_film's_valence_edge_eV": 4.07, "share_on_the_guest": 0.32}, "atoms_within_3.6_Å_of_the_guest_xyz": "O -1.61 -1.28 0.58; O 0.27 -0.47 -2.18; O 0.75 -2.73 -0.43; O 0.45 0.90 2.70; O 2.77 -0.69 -0.40; O 0.03 2.94 0.42; Hf 0.43 2.57 -1.75; O 2.32 1.83 -1.25; Hf -1.14 -3.21 0.21; Hf 2.51 -0.04 -2.45"}}}, "+2": {"mean_from_its_crystal_eV": {"r²SCAN": 0.53, "r²SCAN+rVV10": 0.21, "PBEsol": 0.33}, "mean_from_the_free_atom_eV": {"r²SCAN": -2.59, "r²SCAN+rVV10": -3.18, "PBEsol": -3.23, "HSE06": -2.62, "DD-PBE0": -2.62}, "r²SCAN_lowest_sites": {"cell 1": {"from_its_crystal_eV": 1.93, "charge_correction_in_that_eV": 0.34, "film's_bonds_changed": {"broken": {"Hf–O": 7}, "made": {"Hf–O": 5}}, "neighbours_Å": "O 2.02, O 2.24, O 2.29, Hf 2.99", "guest's_Bader_charge_e": 1.41, "cell's_moment_μB": 0, "highest_filled_level": {"over_the_film's_valence_edge_eV": 0.07, "share_on_the_guest": 0.32}, "atoms_within_3.6_Å_of_the_guest_xyz": "O 1.51 -0.97 0.91; O 0.91 -0.63 -1.95; O -1.07 -1.76 1.01; O 1.23 1.88 1.45; O 0.46 2.25 -1.80; Hf -1.59 2.17 -1.30; O -1.33 -2.06 -1.75; O -2.86 1.02 -0.31; Hf 0.55 -1.78 2.51; O -0.81 3.05 0.40; O 3.17 0.39 -0.38; O -1.93 0.17 -2.66; Hf 2.64 -1.59 -1.17; O -1.78 1.38 2.58; O 0.99 -3.24 -0.82; Hf -3.09 -1.05 -1.21; Hf -0.93 -3.43 -0.27; Hf 1.75 1.07 -2.93"}, "cell 2": {"from_its_crystal_eV": 0.34, "charge_correction_in_that_eV": 0.3, "film's_bonds_changed": {"broken": {"Hf–O": 25}, "made": {"Hf–O": 28}}, "neighbours_Å": "O 2.05, O 2.11, O 2.19, O 2.47, Hf 3.14", "guest's_Bader_charge_e": 1.38, "cell's_moment_μB": 0, "atoms_within_3.6_Å_of_the_guest_xyz": "O -1.90 0.71 0.31; O -0.39 -0.72 -1.94; O 0.00 1.80 -1.24; O -0.34 -2.45 -0.03; O 1.56 -2.05 1.65; Hf 2.39 -0.17 2.03; Hf 1.99 2.32 -0.81; O 2.05 0.80 -2.33; O 2.51 -1.71 -1.20; Hf -1.97 2.16 -1.58; O -2.28 -1.98 1.40; Hf 1.43 -1.05 -2.85; O 1.23 1.44 2.79; Hf -3.27 -0.85 -0.02; O 3.05 1.40 0.72; Hf -0.43 -2.76 2.12"}, "cell 3": {"from_its_crystal_eV": 0.45, "charge_correction_in_that_eV": 0.35, "film's_bonds_changed": "none", "neighbours_Å": "O 2.17, O 2.18, O 2.26", "guest's_Bader_charge_e": 1.43, "cell's_moment_μB": 0, "highest_filled_level": {"over_the_film's_valence_edge_eV": 0.29, "share_on_the_guest": 0.35}, "atoms_within_3.6_Å_of_the_guest_xyz": "O 0.86 -1.92 0.51; O -1.56 -0.92 1.22; O -1.56 -0.47 -1.57; O 0.78 0.93 -2.36; O -1.20 1.48 2.20; O 1.34 0.99 2.50; O 0.66 3.11 0.45; Hf 1.09 2.69 -1.59; Hf 0.15 -2.03 2.63; O 2.70 1.91 -0.49; Hf -2.98 -1.61 -0.11; Hf -2.55 1.51 -1.69; O -1.71 -2.92 -1.05; O -0.99 2.84 -1.97"}, "cell 4": {"from_its_crystal_eV": -0.57, "charge_correction_in_that_eV": 0.26, "film's_bonds_changed": {"broken": {"Hf–O": 15}, "made": {"Hf–O": 17}}, "neighbours_Å": "O 2.09, O 2.12, O 2.43, O 2.50", "guest's_Bader_charge_e": 1.44, "cell's_moment_μB": 0, "highest_filled_level": {"over_the_film's_valence_edge_eV": 0.37, "share_on_the_guest": 0.37}, "atoms_within_3.6_Å_of_the_guest_xyz": "O 1.71 -0.26 -1.18; O -1.04 1.58 -0.96; O -1.06 -1.94 -1.00; O 1.33 2.11 0.20; O 1.76 -1.21 2.12; O -0.91 -2.40 1.68; O -1.37 0.17 3.04; Hf -0.39 3.32 -0.03; Hf 0.98 -2.96 1.27; Hf 2.85 1.59 -1.17; Hf 0.88 0.05 3.49"}}}, "+3": {"mean_from_its_crystal_eV": {"r²SCAN": 1.7, "r²SCAN+rVV10": 1.38, "PBEsol": 1.58}, "mean_from_the_free_atom_eV": {"r²SCAN": -1.43, "r²SCAN+rVV10": -2.01, "PBEsol": -1.98, "HSE06": -1.61, "DD-PBE0": -1.58}, "r²SCAN_lowest_sites": {"cell 1": {"from_its_crystal_eV": 2.96, "charge_correction_in_that_eV": 0.53, "film's_bonds_changed": {"broken": {"Hf–O": 6}, "made": {"Hf–O": 4}}, "neighbours_Å": "O 1.99, O 2.05, O 2.07, O 2.19", "guest's_Bader_charge_e": 1.88, "cell's_moment_μB": 1.0, "guest's_Hirshfeld_moment_μB": 0.39, "highest_filled_level": {"over_the_film's_valence_edge_eV": 0.88, "share_on_the_guest": 0.35}, "lowest_empty_level": {"over_the_film's_valence_edge_eV": 1.87, "share_on_the_guest": 0.37}}, "cell 2": {"from_its_crystal_eV": 1.6, "charge_correction_in_that_eV": 0.59, "film's_bonds_changed": {"broken": {"Hf–O": 28}, "made": {"Hf–O": 31}}, "neighbours_Å": "O 2.04, O 2.11, O 2.13, O 2.14, O 2.17", "guest's_Bader_charge_e": 1.94, "cell's_moment_μB": 1.0, "guest's_Hirshfeld_moment_μB": 0.36, "highest_filled_level": {"over_the_film's_valence_edge_eV": 0.76, "share_on_the_guest": 0.34}, "lowest_empty_level": {"over_the_film's_valence_edge_eV": 1.96, "share_on_the_guest": 0.34}, "atoms_within_3.6_Å_of_the_guest_xyz": "O -1.87 0.76 0.31; O -0.41 -0.61 -1.98; O 0.01 1.91 -0.94; O 0.44 -0.55 2.02; O -0.16 -2.17 -0.02; O 2.49 -1.55 -1.26; Hf 2.43 0.26 2.09; O -2.27 -1.87 1.34; O 1.99 1.00 -2.42; Hf 1.98 2.50 -0.86; Hf 1.41 -0.88 -2.92; Hf -1.88 2.29 -1.58; Hf -3.29 -0.70 -0.07; Hf -0.42 -2.57 2.13; O 3.10 1.67 0.72"}, "cell 3": {"from_its_crystal_eV": 1.97, "charge_correction_in_that_eV": 0.73, "film's_bonds_changed": "none", "neighbours_Å": "O 2.07, O 2.08, O 2.19, O 2.19", "guest's_Bader_charge_e": 1.89, "cell's_moment_μB": 1.0, "guest's_Hirshfeld_moment_μB": 0.42, "highest_filled_level": {"over_the_film's_valence_edge_eV": 0.22, "share_on_the_guest": 0.37}, "lowest_empty_level": {"over_the_film's_valence_edge_eV": 1.32, "share_on_the_guest": 0.4}, "atoms_within_3.6_Å_of_the_guest_xyz": "O 0.85 -1.77 0.64; O -1.54 -0.34 -1.36; O -1.53 -0.75 1.36; O 0.84 0.88 -1.82; O 1.27 0.99 2.71; O -1.24 1.58 2.47; O 0.59 3.14 0.68; Hf 1.07 2.82 -1.32; O 2.68 2.05 -0.18; Hf 0.13 -1.90 2.81; O -1.72 -2.81 -0.84; Hf -3.03 -1.56 0.14; Hf -2.64 1.60 -1.47; O -1.00 2.86 -1.76; Hf -1.10 -1.96 -2.73"}, "cell 4": {"from_its_crystal_eV": 0.29, "charge_correction_in_that_eV": 0.54, "film's_bonds_changed": {"broken": {"Hf–O": 16}, "made": {"Hf–O": 18}}, "neighbours_Å": "O 2.03, O 2.06, O 2.08, O 2.30", "guest's_Bader_charge_e": 1.94, "cell's_moment_μB": 1.0, "guest's_Hirshfeld_moment_μB": 0.43, "highest_filled_level": {"over_the_film's_valence_edge_eV": 0.92, "share_on_the_guest": 0.39}, "lowest_empty_level": {"over_the_film's_valence_edge_eV": 2.05, "share_on_the_guest": 0.39}, "atoms_within_3.6_Å_of_the_guest_xyz": "O -0.68 0.68 -1.79; O 2.03 -0.13 -0.33; O -0.58 -1.96 -0.39; O -1.16 1.84 0.75; O 1.69 2.28 1.06; O -0.53 -2.05 2.40; O 0.08 -1.48 -3.01; Hf -2.12 2.11 -1.58; Hf -1.90 -2.75 1.04; O 1.91 2.25 -1.97"}}}, "+4": {"mean_from_its_crystal_eV": {"r²SCAN": 1.95, "r²SCAN+rVV10": 1.63, "PBEsol": 1.88}, "mean_from_the_free_atom_eV": {"r²SCAN": -1.18, "r²SCAN+rVV10": -1.76, "PBEsol": -1.69, "HSE06": -1.64, "DD-PBE0": -1.58}, "r²SCAN_lowest_sites": {"cell 1": {"from_its_crystal_eV": 3.35, "charge_correction_in_that_eV": 1.32, "film's_bonds_changed": {"broken": {"Hf–O": 2}, "made": {"Hf–O": 2}}, "neighbours_Å": "O 2.01, O 2.03, O 2.07, O 2.08, O 2.15, O 2.16", "guest's_Bader_charge_e": 2.56, "cell's_moment_μB": 0, "atoms_within_3.6_Å_of_the_guest_xyz": "O 1.85 -0.51 -0.59; O 0.22 1.91 0.66; O -0.71 -1.82 -0.68; O 0.17 -1.06 1.78; O -0.73 0.34 -2.00; O -1.90 0.08 1.02; Hf -1.55 -2.10 1.24; O 1.81 1.71 -1.70; O 2.51 0.67 1.78; Hf -1.59 2.06 1.90; Hf 1.72 -0.09 -2.73; Hf -2.31 -1.32 -1.92; O -1.60 2.66 -1.11; Hf 0.40 3.30 -1.08; Hf 3.34 1.11 -0.25"}, "cell 2": {"from_its_crystal_eV": 1.22, "charge_correction_in_that_eV": 1.11, "film's_bonds_changed": {"broken": {"Hf–O": 12}, "made": {"Hf–O": 13}}, "neighbours_Å": "O 2.00, O 2.00, O 2.01, O 2.01, O 2.08, O 2.13", "guest's_Bader_charge_e": 2.58, "cell's_moment_μB": 0}, "cell 3": {"from_its_crystal_eV": 2.41, "charge_correction_in_that_eV": 1.29, "film's_bonds_changed": {"broken": {"Hf–O": 5}, "made": {"Hf–O": 3}}, "neighbours_Å": "O 1.97, O 2.02, O 2.05, O 2.16, O 2.17, O 2.20", "guest's_Bader_charge_e": 2.57, "cell's_moment_μB": 0, "atoms_within_3.6_Å_of_the_guest_xyz": "O 0.90 -0.66 -1.63; O -1.80 0.55 -0.72; O -1.05 0.35 1.73; O 1.90 -0.63 0.82; O 0.94 1.87 0.58; O -0.94 -1.98 -0.15; O -1.47 2.78 0.48; Hf -0.08 -2.53 -1.93; Hf -2.93 1.39 0.85; Hf -0.29 -0.70 3.27; O 0.96 0.96 3.08; Hf 2.90 -1.32 -1.20; Hf -0.34 2.61 2.21; Hf 2.74 1.30 1.69"}, "cell 4": {"from_its_crystal_eV": 0.81, "charge_correction_in_that_eV": 1.14, "film's_bonds_changed": {"broken": {"Hf–O": 17}, "made": {"Hf–O": 19}}, "neighbours_Å": "O 1.96, O 1.96, O 1.97, O 2.01", "guest's_Bader_charge_e": 2.48, "cell's_moment_μB": 0, "lowest_empty_level": {"over_the_film's_valence_edge_eV": 2.59, "share_on_the_guest": 0.32}, "atoms_within_3.6_Å_of_the_guest_xyz": "O -0.72 0.74 -1.66; O -0.65 -1.85 -0.10; O 1.96 -0.20 -0.02; O -0.86 1.46 1.08; O 0.07 -1.48 -2.72; O 1.77 2.25 1.35; O -0.50 -2.04 2.61; O 1.89 2.19 -1.70; Hf -2.22 2.15 -1.49; Hf 3.00 -1.57 -1.15; Hf 0.15 3.47 0.92"}}}}, "doubts": ["Some of these results are doubtful; see the notes after them."], "notes_on_the_results": {"doubts": ["At charge 0 in cell 2, the film ends 0.33 eV lower in r²SCAN once the guest is taken out again, and that gain isn't counted.", "At charge 0 in cell 4, the film ends 0.29 eV lower in r²SCAN once the guest is taken out again, and that gain isn't counted.", "At charge +1 in cell 2, the charge may only just stay at the guest, as it didn't in the search's first look, which can have been at another site.", "At charge +1 in cell 2, the film ends 0.33 eV lower in r²SCAN once the guest is taken out again, and that gain isn't counted.", "At charge +1 in cell 4, the film ends 0.29 eV lower in r²SCAN once the guest is taken out again, and that gain isn't counted.", "At charge +2 in cell 2, the film ends 0.33 eV lower in r²SCAN once the guest is taken out again, and that gain isn't counted.", "At charge +3 in cell 2, the film ends 0.47 eV lower in r²SCAN once the guest is taken out again, and that gain isn't counted."]}, "run_times": ["the guest's starting places, by geometry alone, 4 runs: 5 to 7 s each on 4 vCPUs (AMD EPYC 9755).", "relaxations with a learned potential, and not DFT, 40 runs (109 atoms): 4 to 30 s each on one shared H100.", "relaxations at each charge, in r²SCAN at the searches' cutoff, in our DFT code, 4 runs (109 atoms): 139 to 181 s each on one H100.", "relaxations at each charge, in r²SCAN at the searches' cutoff, in our DFT code, 18 runs (109 atoms): 323 to 1,838 s each on 4 vCPUs (AMD EPYC 9755).", "relaxations of the film with the guest taken out, in r²SCAN at the searches' cutoff, in our DFT code, 9 runs (108 atoms): 346 to 1,481 s each on 4 vCPUs (AMD EPYC 9755).", "single points in r²SCAN, with the search for lower states, in our DFT code, 8 runs (108 atoms): 132 to 943 s each on 8 vCPUs (AMD EPYC 9755).", "single points in r²SCAN, then r²SCAN+rVV10, then PBEsol, with the search for lower states, in our DFT code, 24 runs (108 to 109 atoms): 116 to 970 s each on 8 vCPUs (AMD EPYC, AMD EPYC 9755).", "single points in HSE06, then DD-PBE0, with the search for lower states, in our DFT code, 4 runs (108 atoms): 16 to 25 s each on one H200.", "single points in HSE06, then DD-PBE0, with the search for lower states, in our DFT code, 20 runs (109 atoms): 17 to 60 s each on one H100.", "the free atom in r²SCAN, in our DFT code (1 atoms): 185 s on 8 vCPUs (AMD EPYC).", "the free atom in r²SCAN+rVV10, in our DFT code (1 atoms): 380 s on 8 vCPUs (AMD EPYC).", "the free atom in PBEsol, in our DFT code (1 atoms): 100 s on 8 vCPUs (AMD EPYC).", "the free atom in HSE06, in our DFT code (1 atoms): 107 s on 8 vCPUs (AMD EPYC).", "the free atom in DD-PBE0, in our DFT code (1 atoms): 369 s on 8 vCPUs (Intel Xeon).", "the guest's own crystal, relaxed in r²SCAN, in our DFT code (4 atoms): 27 s on 8 vCPUs (AMD EPYC).", "the guest's own crystal, relaxed in r²SCAN+rVV10, in our DFT code (4 atoms): 42 s on 8 vCPUs (AMD EPYC).", "the guest's own crystal, relaxed in PBEsol, in our DFT code (4 atoms): 17 s on 8 vCPUs (AMD EPYC)."]}